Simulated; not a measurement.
{"formula": "MnO", "space_group": "Fm-3m", "property": "the gap and the moments in a hybrid functional", "method": {"name": "a hybrid functional, starting from the crystal as relaxed in r²SCAN+U (U = 1.7 eV on Mn)", "program": "dft", "settings": {"hybrid": "r2SCAN0"}, "run_in": "r²SCAN0", "as_run": ["The DFT code calculated the crystal as relaxed in r²SCAN+U, with no atom moved and in its magnetic order, in r²SCAN0, which has 25% exact exchange at every range, with the rest of exchange and correlation from r²SCAN."], "in_general": "Bands and any moments are made self-consistent in the hybrid from the ground state's magnetic order, with atoms held and without spin–orbit coupling. The less a crystal screens, the more exact exchange it needs. In our tests against 125 nonmagnetic solids' measured gaps, HSE06 was mostly nearer where PBE0 gave under 5 eV, which averaged 0.5 too wide. PBE0 was nearer above. Beyond 6.5 eV both fell short. The DFT code gives the levels and the moments, and our own scripts find the band edges among them."}, "notes": ["The DFT code calculated the crystal as relaxed in r²SCAN+U, with no atom moved and in its magnetic order, in r²SCAN0, which has 25% exact exchange at every range, with the rest of exchange and correlation from r²SCAN."], "structure": {"cell": {"a": 4.442}, "sites": [["Mn", "4a", 0, 0, 0], ["O", "4b", 0.5, 0.5, 0.5]], "relaxed_in": "r²SCAN+U (U = 1.7 eV on Mn)", "starting_structure": "a measured one from the Crystallography Open Database"}, "values": {"band_gap_by_r²SCAN0_in_eV": 4.19}, "notes_on_the_results": {"notes": ["Band gap (r²SCAN0): 4.19 eV, indirect. The least direct gap is 4.83 eV. That is in the zone of the magnetic cell, which is twice as large as the crystal's primitive cell and folds its bands. r²SCAN+U's own gap is 2.09 eV, and its least direct gap is 2.70 eV.", "Moments in r²SCAN0: Mn 4.31 (4.25 before) μB, with a net moment of 0.00 μB per formula unit."]}, "run_times": {"this_calculation": ["r²SCAN0 single point with band energies (4 atoms, 196 k-points, bands at 4 k-points, spin-polarised): 1.8 min on 16 vCPUs (Intel Xeon)."]}}